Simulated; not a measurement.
{"formula": "Hg2Ta2F11", "space_group": "C2/c", "property": "refractive index and optical absorption", "method": {"name": "r²SCAN by independent particles, moved to HSE06's gap, without excitons, local fields, phonons or spin–orbit coupling", "program": "dft", "known_error": "In our tests on 54 crystals with direct gaps over 1.2 eV, it missed the refractive index measured below the gap by 3% on average, while Abbe numbers were about a quarter too high, and absorption near the edge was often only half the measured."}, "notes": ["If p, d or f levels of Hg form a band edge, spin–orbit coupling mixes them, which can shrink the spread between polarisations.", "The onsets share the error of HSE06's gap. We have no test on such crystals, and in our tests on other compounds of early transition metals HSE06 was usually wider than the measured gap, mostly an edge of absorption, by 0.4 to 1.0 eV.", "Coordinates of k are in the reciprocal axes of the conventional cell.", "The remaining notes are on the crystal's structure and ground state.", "The gap of a halide in r²SCAN is typically 25 to 35% too narrow, by our tests."], "structure": {"cell": {"a": 22.909, "b": 7.509, "c": 14.529, "beta": 126.08}, "sites": [["Hg", "8f", 0.0681, 0.2331, 0.2889], ["Hg", "8f", 0.2082, 0.2403, 0.3758], ["Ta", "8f", 0.1044, 0.3074, 0.6312], ["Ta", "8f", 0.1519, 0.268, 0.0214], ["F", "8f", 0.0263, 0.2271, 0.4872], ["F", "8f", 0.045, 0.4489, 0.651], ["F", "8f", 0.0629, 0.1498, 0.9256], ["F", "8f", 0.0988, 0.4714, 0.0393], ["F", "8f", 0.1079, 0.1154, 0.7139], ["F", "8f", 0.1307, 0.408, 0.897], ["F", "8f", 0.1615, 0.1737, 0.1504], ["F", "8f", 0.1676, 0.2166, 0.5959], ["F", "8f", 0.1864, 0.4278, 0.754], ["F", "8f", 0.2034, 0.0944, 0.0063], ["F", "8f", 0.2348, 0.4119, 0.12]], "relaxed_in": "r²SCAN", "starting_structure": "a calculated one from the Materials Project"}, "values": {"refractive_index_at_long_wavelengths": 2.17, "electronic_permittivity": 5.15, "refractive_index_at_589_nm": 1.51, "refractive_index_at_589_nm_by_polarisation": {"nearly perpendicular to the bc plane": 1.08, "along b": 1.67, "at 3° from c": 1.78}, "birefringence_at_long_wavelengths": 1.478, "birefringence_at_589_nm": 0.699, "abbe_number": null, "onset_of_direct_absorption_at_1_per_μm_eV": 1.48, "onset_above_band_gap_eV": 0.0, "onset_of_direct_absorption_at_10_per_μm_eV": 1.48, "direct_absorption_at_589_nm_per_μm": 19, "efficiency_of_an_ideal_solar_cell_0.5_μm_thick_by_direct_absorption_percent": 32.2}, "ground_state": {"method": "r²SCAN", "program": "dft", "energy_above_hull_meV_per_atom": 0, "magnetic_order": "none"}, "notes_on_the_results": {"notes": ["Every transition is moved up by 0.33 eV, which makes the least direct gap 1.48 eV, as in HSE06. That is also its band gap.", "The transition across r²SCAN's least direct gap, at the zone-boundary point k = (0.5, 0.5, −0.5), is allowed: its Kane energy 2|p|²/m is 4.98 eV, as a mean over polarisations.", "Some polarisation reaches 1 per μm at 1.48 eV, and at 4.46 eV all of them do, a spread of 2.98 eV. The first polarisation lies perpendicular to the bc plane and the last along b, 90° apart.", "Up to 8 eV, the mean ε₂, smoothed by 0.1 eV, has peaks of 14 at 1.6 eV, 0.96 at 4.4 eV and 1.9 at 6.5 eV.", "Light of 589 nm lies above the direct gap, so the index there is the real part of a complex one, which we haven't tested and which can change fast with the wavelength. The mean index doesn't rise from 656 nm to 486, where it is 1.65 and 1.40, so it has no Abbe number.", "The mean indices, the absorption, its onsets and the efficiency are from n and k averaged over the three principal polarisations, whose permittivities are the eigenvalues of the complex tensor. The electronic permittivity is the mean of those eigenvalues in the static limit, and so needn't be the mean index squared. At 589 nm the three polarisations have indices of 1.08, 1.67 and 1.77, and coefficients 4πk/λ of 57, under 0.01 and 0.19 per μm. The onsets that are given for single polarisations are for linear ones, which needn't be these. Where the polarisations differ much, a real film or powder can be far from their mean, depending on its grains' size and orientation. For the first polarisation, ε₁ is negative, and a flat face would reflect 62% of the light, so the coefficient says how fast light dies away inside the crystal, and not how much of a beam is absorbed. Strong transitions at lower photon energies push at least one polarisation's ε₁ near or below zero there. Local fields and those transitions' lifetimes would move and weaken that resonance, so the values at this wavelength are only rough.", "Sunlight (AM1.5G) offers 29.6 mA/cm² above the band gap of 1.48 eV, of which a film 500 nm thick on a mirror, with no reflection at its front, absorbs 29.5. With only the radiative loss of a perfect absorber with that gap, a film's efficiency would be 32.2%."]}, "run_times": {"this_property": ["HSE06 single point with band energies (60 atoms, 9 k-points, bands at 4 k-points): 80 s on 32 vCPUs (Intel Xeon).", "r²SCAN single point with independent-particle optics (60 atoms, 24 k-points, 12-point k-mesh for the optics, 529 bands, k·p interpolation between the k-points): 60 s on 16 vCPUs (AMD EPYC).", "r²SCAN single point with independent-particle optics (60 atoms, 24 k-points, 1 k-point for the optics, 119 empty bands): 31 s on 16 vCPUs (AMD EPYC).", "Together these used 67 vCPU-minutes."]}}